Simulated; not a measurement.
{"formula": "Sr2Cu2HfSe5", "space_group": "C2/m", "property": "band gap", "method": {"name": "HSE06, without phonons or spin–orbit coupling, but for the values that name the coupling", "program": "dft", "known_error": "In our tests on nine compounds of Cu with an early transition metal, HSE06 was usually too wide, by 0.3 eV on average, and in two such oxides of Ag it was within 0.25."}, "notes": ["The change that spin–orbit coupling makes to the gap is from HSE06 made self-consistent with it.", "Coordinates of k are in the reciprocal axes of the conventional cell."], "values": {"band_gap_eV": 0.81, "gap_type": "indirect", "valence_top_at": "Γ", "conduction_bottom_at": "zone-boundary point k = (1, 0, 0)", "least_direct_gap_eV": 1.05, "least_direct_gap_at": "zone-boundary point k = (1, 0, 0)", "band_gap_with_spin_orbit_eV": 0.73, "least_direct_gap_with_spin_orbit_eV": 1.02}, "structure": {"cell": {"a": 13.548, "b": 4.031, "c": 9.557, "beta": 116.21}, "sites": [["Sr", "4i", 0.171, 0, 0.7035], ["Cu", "4i", 0.446, 0, 0.7132], ["Hf", "2a", 0, 0, 0], ["Se", "2d", 0, 0.5, 0.5], ["Se", "4i", 0.1551, 0, 0.2979], ["Se", "4i", 0.3821, 0, 0.0532]], "relaxed_in": "r²SCAN", "starting_structure": "a calculated one, made by putting other elements into a structure from the Materials Project or the Crystallography Open Database and relaxing it with the learned potential PET-OMat"}, "ground_state": {"method": "r²SCAN", "program": "dft", "energy_above_hull_meV_per_atom": 11, "band_gap_eV": 0.28, "band_gap_with_spin_orbit_eV": 0.24, "magnetic_order": "none"}, "run_times": {"this_property": ["HSE06 single point with band energies (10 atoms, 81 k-points, bands at 6 k-points): 61 s on 16 vCPUs (AMD EPYC).", "HSE06 single point (10 atoms, 81 k-points): 2.4 min on 16 vCPUs (AMD EPYC).", "HSE06 single point (10 atoms, 24 k-points): 13 s on 16 vCPUs (AMD EPYC).", "HSE06+SOC single point (10 atoms, 24 k-points): 64 s on 16 vCPUs (AMD EPYC).", "Together these used 75 vCPU-minutes."]}}